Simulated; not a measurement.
{"formula": "Ba2LaUO6", "space_group": "I4/m", "property": "orbital make-up of the electronic states", "method": {"name": "r²SCAN+U (U = 1 eV on uranium), with Löwdin's projections of the states", "program": "dft", "known_error": "We haven't tested it with a U on an f shell, and without a U another choice of orbitals often changes a share by 10 to 60% of itself, and typically moves a centre by 0.1 eV, or by 0.3 for an early metal's d and 0.7 for a metal's p."}, "notes": ["The DFT code projects the states on free atoms' orbitals, made orthogonal by Löwdin's method, and our own script averages over energy, so counts and shares are approximate.", "A shell's centre is the mean energy of the middle 80% of its filled states, over all its element's atoms, and its marks are the means around their 10% and 90% points. Its count includes its share of the bonds, so a formally empty shell has one too.", "What a shell has below the lowest energy that is counted, as in the 2s bands of N, O and F, is left out, so its count can be short.", "Energies are from the valence-band top, and states are counted down to −12 eV, or −17 for Ba 5p. A shell may have gaps between its marks, so its centre is a mean and needn't be a level. Weight in a distant band can pull a mark far out, and the centre too.", "The U lowers the filled states of the shell that it acts on and raises the empty ones, so these figures depend on its size.", "In reality the 5f states of U are much changed by spin–orbit coupling and by correlation, which are left out, so their figures are only a rough guide.", "The shares of the highest filled and the lowest empty state are means over any states that are degenerate with them. Those within 0.3 eV can differ, since a flatter band nearby can outweigh that state.", "The rest of the states lies in shells that aren't named, such as most elements' outer s, or in no orbital, as between the atoms. Most metals' empty p shells aren't projected on, so their neighbours' counts and shares take in part of that weight.", "The empty d shell of Ba is projected on for the shares, and not for the counts.", "The d shells of Ba, La and U are wide enough to take in part of the neighbours' states, so their weight in the filled states can be too high.", "The f shell of La is empty in the free atom, so its count is mixed in from other states, and its weight in the filled states depends much on the projection.", "These states are calculated without spin–orbit coupling, which would split Ba 5p.", "The remaining notes are on the crystal's structure and ground state.", "The ground state's moments on uranium are the spins alone, without the orbital moments that spin–orbit coupling brings. The real moments on uranium, and their order, may be quite different, or they may vanish.", "In our tests on UO₂, CeO₂ and CeF₃, the gap in r²SCAN+U was about 1 to 3 eV too narrow (against the measured gaps in Chen and Kaltsoyannis, J. Phys. Chem. C 126, 11426, 2022; Lukens et al., Chemical Science, 2023; and Itoh et al., Journal of Luminescence, 2009).", "With spin–orbit coupling a gap in r²SCAN+U is usually too narrow, so it needn't be nearer the real one than the gap without.", "r²SCAN+U can choose the wrong magnetic order, or give one to a crystal that really has none."], "caution": "The crystal's structure or ground state is in some doubt; see the notes after the results.", "structure": {"cell": {"a": 6.241, "c": 9.056}, "sites": [["Ba", "4d", 0, 0.5, 0.25], ["La", "2a", 0, 0, 0], ["U", "2b", 0, 0, 0.5], ["O", "4e", 0, 0, 0.2619], ["O", "8h", 0.1978, 0.331, 0]], "relaxed_in": "r²SCAN+U (U = 1 eV on uranium)", "starting_structure": "a calculated one from the Alexandria database"}, "values": {"filled_shells": {"Ba 5p": {"electrons_per_atom": 5.9, "centre_eV": -12.42, "lower_mark_eV": -12.6, "upper_mark_eV": -12.0}, "La 5d": {"electrons_per_atom": 1.2, "centre_eV": -3.39, "lower_mark_eV": -4.3, "upper_mark_eV": -2.1}, "La 4f": {"electrons_per_atom": 0.3, "centre_eV": -2.42, "lower_mark_eV": -3.6, "upper_mark_eV": -1.5}, "U 6d": {"electrons_per_atom": 1.6, "centre_eV": -3.83, "lower_mark_eV": -4.3, "upper_mark_eV": -3.2}, "U 5f": {"electrons_per_atom": 2.6, "centre_eV": -1.57, "lower_mark_eV": -3.2, "upper_mark_eV": 0.0}, "O 2p": {"electrons_per_atom": 4.8, "centre_eV": -2.81, "lower_mark_eV": -4.0, "upper_mark_eV": -1.7}}, "shares_within_0.3_eV_of_the_valence_band_top_percent": {"U 5f": 99, "Ba 5d": 1}, "shares_within_0.3_eV_of_the_conduction_band_bottom_percent": {"U 5f": 81, "La 5d": 7, "O 2p": 5, "Ba 5d": 5, "La 4f": 1, "the rest": 2}, "shares_of_the_highest_filled_state_percent": {"U 5f": 99, "Ba 5d": 1}, "shares_of_the_lowest_empty_state_percent": {"U 5f": 73, "La 5d": 13, "Ba 5d": 8, "O 2p": 4, "La 4f": 1, "the rest": 1}}, "ground_state": {"method": "r²SCAN+U", "program": "dft", "energy_above_hull_meV_per_atom": 8, "magnetic_order": "antiferromagnetic", "kind_of_order_is_decided_in_this_method": false}, "notes_on_the_results": {"notes": ["The highest energy at which Ba 5p holds most of the states is −12.05 eV, and the next band begins 7.45 eV above that.", "The remaining notes are on the crystal's structure and ground state.", "The crystal lies 8 meV per atom above another structure of this formula, one built by analogy with a form of Ba₂PrNbO₆, in space group R-3.", "The magnetic order is undecided, since the lowest states are too close to rank with confidence.", "The gap depends on the order: in r²SCAN+U and on the same k-points, another state, with a net moment of 1.0 μB per formula unit, has a gap that is 0.07 eV narrower.", "The electrons with a U may settle in several states, and this is the lowest that a search found in this cell."]}, "run_times": {"this_property": ["r²SCAN+U single point with density of states, 2 runs (20 atoms, 75 k-points, 660-point k-mesh for the density of states, spin-polarised): 84 s to 3.3 min each on 16 vCPUs.", "Of these, the runs added for the analysis of the shells (methods run: r²SCAN+U) used 22 vCPU-minutes.", "Of these, the runs added for the analysis of the band edges (methods run: r²SCAN+U) used 53 vCPU-minutes.", "A calculation may also rest on runs that weren't added for it."]}}